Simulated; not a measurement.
{"formula": "Fe2TaGe", "space_group": "Fm-3m", "property": "optical response and colour of a metal", "method": {"name": "r²SCAN", "program": "dft", "known_error": "In our tests on 21 metals, its reflectance near 633 nm missed the measured one by 4 percentage points in the median, but by 19 to 28 in copper, TiN and AuAl₂, and in an earlier test by 38 in VN."}, "notes": ["The spectrum is that of independent particles, without local fields or spin–orbit coupling. The free electrons' damping isn't calculated, but taken as 0.1 eV. The transitions between bands are smeared by 0.1 eV, and their lifetimes, which would smooth peaks and dips, are left out.", "A reflectance is a flat surface's at normal incidence, and the colour is that of its mirror reflection in daylight. They and ε are means over polarisations. The film is free-standing and has that mean ε, and the sunlight is AM1.5G. The sphere is far smaller than the wavelength, and a value for a range is a mean over photon energy. The dip is the lowest clear local minimum from 390 to 750 nm, and its place is only rough.", "These are the figures of the magnetic order that is given, and can change much with that order. The plasma energy and colour can be far off if the moments are false. Its magnetic order, with its orbitals, has less symmetry than the structure, and so adds to any difference between polarisations. Domains, or warmth, would average that part out.", "The lowest plasmon is taken as the first energy at which ε₁ rises through zero with an ε₂ under 2, or under 5 if that zero is sharp. The strongest peak of energy loss can lie far higher. Over 8 eV ε₁ often grazes zero, so the plasmon can be many eV wide, and another zero could have counted. Its energy hasn't been tested against measurement.", "The remaining notes are on the crystal's structure and ground state.", "r²SCAN puts the magnetic metals Cr, Fe and Co too low in energy beside many of their compounds, so one that has been made can seem unstable, most of all where that element is among its competing phases.", "r²SCAN can give a metal moments that are too large, or that the real one lacks, and can choose the wrong order."], "caution": "The crystal's structure or ground state is in some doubt; see the notes after the results.", "structure": {"cell": {"a": 5.929}, "sites": [["Fe", "8c", 0.25, 0.25, 0.25], ["Ta", "4a", 0, 0, 0], ["Ge", "4b", 0.5, 0.5, 0.5]], "relaxed_in": "r²SCAN", "starting_structure": "a calculated one from the Open Quantum Materials Database"}, "values": {"unscreened_plasma_energy_of_free_electrons_eV": 3.71, "polarisation_of_plasmon_and_onset": "in the direction in which the crystal conducts best", "lowest_plasmon_eV": 21.12, "interband_onset_eV": null, "reflectance_percent": {"450 nm": 47, "550 nm": 49, "633 nm": 49, "650 nm": 49}, "permittivity_at_633_nm": {"ε1": 14, "ε2": 21}, "dip_in_reflectance": {"wavelength_nm": 480, "reflectance_percent": 46}, "interband_ε2": {"0.5 eV": 23, "0.75 eV": 20, "1 eV": 20, "1.25 eV": 18, "1.5 eV": 19, "2 eV": 21, "3 eV": 21, "5 eV": 14}, "colour_CIELAB": {"L*": 75, "a*": 1, "b*": 2, "C*": 2}, "sunlight_absorbed_by_an_opaque_piece_percent": 49, "daylight_through_a_10_nm_film_percent": 22, "width_of_hyperbolic_range_eV": null, "absorption_of_a_small_sphere_in_water_um2_per_um3": {"400 to 700 nm": 8.2, "700 to 1350 nm": 4.3}, "mean_interband_ε2_from_800_to_2500_nm": 19}, "ground_state": {"method": "r²SCAN", "program": "dft", "energy_above_hull_meV_per_atom": 108, "magnetic_order": "antiferromagnetic"}, "notes_on_the_results": {"notes": ["The free electrons' plasma energy is 3.71 eV (4.4 along a, 4.4 along b and 1.5 along c). The plasmon is given for light polarised in the direction in which the crystal conducts best. That polarisation's ε₁ first rises through zero at 0.87 eV, but with an ε₂ of 28 that is too damped to count as a plasmon. The lowest zero that is sharp, or has little loss, is the plasmon at 21.12 eV.", "Up to 8 eV, the mean ε₂ of the transitions between bands has a local peak of 26 at 3.3 eV. For light polarised in the direction in which the crystal conducts best, the ε₂ of the transitions between bands is already over 1 at 0.3 eV, the lowest energy that is looked at, so no onset is given. A clear window, in which it stays under 1 just above the plasmon, is looked for only where the plasmon lies under 5 eV.", "At 633 nm, depending on the polarisation, the reflectance runs from 48 to 51%, a contrast of 3 points.", "The absorption of a small sphere of it in water has no strong, clear peak between 0.5 and 5 eV, but rises to 37 μm² per μm³ by 5 eV. The sphere's plasmon needs ε₁ near −3.5 and a small ε₂.", "From 3.49 eV to 4.19 eV, ε₁ is negative for one polarisation and positive for another, and that is the widest of several such stretches. But to count as hyperbolic it has to be larger in size than ε₂ in both, and no such range is 0.05 eV wide. Within that stretch it comes nearest at 3.68 eV, where ε is −4.3 + 24i along c and 4.0 + 22i along b.", "The order of its spins splits polarisations that the structure makes alike, so its contrast between polarisations and any hyperbolic range may owe something to that order, and aren't given as values.", "The remaining notes are on the crystal's structure and ground state.", "In its magnetic order, a distortion strains the crystal by up to 2.7%, which is averaged out in the structure that is given."]}, "run_times": {"this_property": ["r²SCAN single point with independent-particle optics (8 atoms, 768 k-points, 384-point k-mesh for the optics, 124 bands, k·p interpolation between the k-points, spin-polarised): 2.3 min on 4 vCPUs (AMD EPYC)."]}}